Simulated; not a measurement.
{"formula": "K2PaTe3", "space_group": "C2/m", "property": "magnetic ground state among collinear orders", "method": {"name": "r²SCAN+rVV10", "program": "dft", "known_error": "On compounds of Ce, Yb and the actinides in our tests, it told rightly whether a magnet has a net moment or is an antiferromagnet in 29 of 41, and gave moments to 30 of 43 that have no magnetic order. Its competing phases and elements may have used any of our builds. Put on one zero, their energies agreed within 0.13 meV per atom in nine of ten, but about one magnetic run in fifty ended in another state."}, "notes": ["The moments are spins alone, and a site's is that within a sphere whose radius is about 0.4 of its atom's shortest bond.", "The values with spin–orbit coupling rest on a further run, with no atom moved and the spins started along c. All the others leave it out.", "Few compounds of Pa have been made, so a missing competing phase is likelier than usual.", "A partly filled 5f shell has several states in r²SCAN, and a calculation can end in one that is up to 0.1 eV per atom above the lowest, with another gap and another ranking of the magnetic orders.", "The moments on protactinium are the spins alone, without the orbital moment, which opposes the spin and is usually as large or larger. The real moments on protactinium, and their order, may be quite different, or they may vanish.", "The fillings of the 5f orbitals in these states weren't compared, so some of the difference between them may not be a coupling of the spins.", "With moments on an open 5f shell, the gap in r²SCAN+rVV10 was typically one to two thirds of HSE06's in our tests, both without spin–orbit coupling, which may narrow them.", "With spin–orbit coupling a gap in r²SCAN+rVV10 is usually too narrow, so it needn't be nearer the real one than the gap without."], "caution": "Some of these results are doubtful; see the notes after them.", "structure": {"cell": {"a": 8.078, "b": 13.987, "c": 8.471, "beta": 108.64}, "sites": [["K", "2a", 0, 0, 0], ["K", "2d", 0, 0.5, 0.5], ["K", "4g", 0, 0.3452, 0], ["Pa", "4h", 0, 0.1682, 0.5], ["Te", "4i", 0.2088, 0, 0.7144], ["Te", "8j", 0.2435, 0.1823, 0.2806]], "relaxed_in": "r²SCAN+rVV10", "starting_structure": "a calculated one from the Alexandria database"}, "values": {"magnetic_order": "antiferromagnetic", "kind_of_order_is_decided_in_this_method": true, "net_moment_μB_per_formula_unit": 0.0, "site_moments_μB": {"Pa": [1.07, -1.07]}, "with_spin_orbit": {"sizes_of_spin_moments_μB": {"Pa": 0.98}}, "without_it_on_the_same_k_points": {"sizes_of_spin_moments_μB": {"Pa": 1.07}}, "list_of_orders": [{"order": "the ground state's order (spins opposed in all of the Pa–Pa pairs at 4.56 Å, all at 4.74 Å and none at 8.48 Å)", "energy_meV_per_magnetic_atom": -161}, {"order": "spins opposed in all of the Pa–Pa pairs at 4.56 Å, none at 4.74 Å and none at 8.48 Å", "energy_meV_per_magnetic_atom": -160}, {"order": "spins opposed in all of the Pa–Pa pairs at 4.56 Å, none at 4.74 Å and all at 8.48 Å", "energy_meV_per_magnetic_atom": -160}, {"order": "spins opposed in half of the Pa–Pa pairs at 4.56 Å, all at 4.74 Å and half at 8.48 Å", "energy_meV_per_magnetic_atom": -159}, {"order": "parallel spins", "energy_meV_per_magnetic_atom": 0}]}, "ground_state": {"method": "r²SCAN+rVV10", "program": "dft", "energy_above_hull_meV_per_atom": 0}, "notes_on_the_results": {"notes": ["By their coarse meshes of k-points, the list's energies can be several meV off.", "Spins are opposed in all of the Pa–Pa pairs at 4.64 Å and in all at 4.70 Å.", "This is the lowest state found from 11 collinear starts. The list's distances and energies, per Pa, are from rougher runs with fewer k-points, on the structure relaxed from parallel spins. With the two compared states relaxed and with the full k-points, this state lies 172 meV per Pa below parallel spins. The list leaves out further states, from −102 up.", "The ground state's band edges weren't searched for again with spin–orbit coupling, so its gap with that may be too wide."]}}